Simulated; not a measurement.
{"formula": "In3SbSe2", "space_group": "I4/mmm", "property": "Bader charges", "method": {"name": "r²SCAN+rVV10, with Bader's analysis of the density", "program": "our DFT code", "known_error": "In our tests on over 100 crystals, our DFT code's and VASP's mean charges of an element differed by 0.01 e in the median, and by about 0.3 e at most, in perchlorates, where our DFT code's match a calculation with all the electrons."}, "notes": ["Sites are numbered by element in the order of the structure's list, and are given only where an element's atoms differ by 0.05 e or more.", "A Bader charge is not an oxidation state: in a salt it's usually smaller, and in an alloy it also counts how the atoms share the space.", "Our own script averages the atoms' charges, and gives any maximum of the density on a bond between two like atoms of a non-metal or metalloid to those atoms.", "Electrons between the atoms, as in an electride, count as an atom's unless the density has a maximum there.", "The values leave out spin–orbit coupling."], "structure": {"cell": {"a": 4.192, "c": 17.539}, "sites": [["In", "2a", 0, 0, 0], ["In", "4e", 0, 0, 0.3307], ["Sb", "2b", 0, 0, 0.5], ["Se", "4e", 0, 0, 0.1721]], "relaxed_in": "r²SCAN+rVV10", "starting_structure": "a calculated one from the Alexandria database"}, "values": {"mean_charges_e": {"In": 0.77, "Sb": -0.46, "Se": -0.92}, "charges_of_unlike_sites_e": {"In1": 0.58, "In2": 0.86}, "mean_basin_volumes_Å3": {"In": 21.3, "Sb": 31.6, "Se": 29.4}}, "ground_state": {"method": "r²SCAN+rVV10", "program": "our DFT code", "energy_above_hull_meV_per_atom": 64, "magnetic_order": "none"}, "run_times": {"this_property": ["Our DFT code, r²SCAN+rVV10 single point with Bader charges (6 atoms, 576 k-points): 16 s on 4 vCPUs (AMD EPYC)."]}}